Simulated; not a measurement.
{"formula": "AlBC", "space_group": "P-6m2", "property": "relaxed structure and formation energy", "method": {"name": "r²SCAN", "program": "dft", "known_error": "On alloys and other crystals with few anions or none in our tests, it missed measured formation enthalpies by 0.05 eV per atom and volumes by 1.5% on average. Its competing phases and elements may have used any of our builds. Put on one zero, their energies agreed within 0.13 meV per atom in nine of ten, but about one magnetic run in fifty ended in another state."}, "notes": ["A learned potential took the relaxation's first steps, and DFT finished it. No distortion of lower symmetry was looked for, except any that an order of spins or orbitals brings, so the crystal may be unstable against one.", "The hull is built from a list of measured and predicted phases of these elements, in the same method. Most of those were relaxed by a learned potential and then loosely by DFT, which in a few left the potential's cell as it was.", "The states at the Fermi level are averaged over about 0.1 eV.", "The formation energy is relative to fcc Al, α-rhombohedral B and graphite.", "Our list of phases has no other structure of this formula, so none was compared."], "structure": {"cell": {"a": 2.745, "c": 4.406}, "sites": [["Al", "1a", 0, 0, 0], ["B", "1d", "1/3", "2/3", 0.5], ["C", "1b", 0, 0, 0.5]], "relaxed_in": "r²SCAN", "before_relaxation": {"source": "a calculated one from the Alexandria database", "space_group": "P-6m2", "cell": {"a": 2.753, "c": 4.434}, "sites": [["Al", "1a", 0, 0, 0], ["B", "1d", "1/3", "2/3", 0.5], ["C", "1b", 0, 0, 0.5]]}}, "values": {"formation_energy_eV_per_atom": -0.044, "energy_above_hull_meV_per_atom": 146, "cohesive_energy_eV_per_atom": 5.84, "band_gap_eV": 0.0, "states_at_fermi_level_per_eV_per_atom": 0.11, "unenhanced_sommerfeld_coefficient_mJ_per_K2_per_mol_of_atoms": 0.26, "density_g_per_cm3": 2.88, "volume_Å3_per_atom": 9.58, "magnetic_order": "none", "dimensions_of_bonding": 3, "is_polar": false, "nearest_neighbours_Å": {"B–C": 1.58, "Al–C": 2.2}, "neighbours": {"Al": "2 C at 2.20 Å (180° apart), 6 B at 2.71 Å and 6 Al at 2.75 Å", "B": "3 C at 1.58 Å and 6 Al at 2.71 Å", "C": "3 B at 1.58 Å and 2 Al at 2.20 Å"}, "lowest_mixture_of_other_formulas": [{"formula": "Al3BC3", "space_group": "P6_3cm", "share_of_atoms": 0.583, "formation_energy_eV_per_atom": -0.22, "structure_is_from": "the Materials Project"}, {"formula": "B4C", "space_group": "Cm", "share_of_atoms": 0.278, "formation_energy_eV_per_atom": -0.127, "structure_is_from": "the Materials Project"}, {"formula": "Al3BC", "space_group": "Pnma", "share_of_atoms": 0.139, "formation_energy_eV_per_atom": -0.197, "structure_is_from": "our own calculations"}], "energy_above_that_mixture_meV_per_atom": 146}, "notes_on_the_results": {"notes": ["Through its 3 C, B shares corners with 6 B (B–C–B 120°). That count leaves out Al.", "No moments survive from a start with parallel spins.", "Its electrons could fill whole bands, but these overlap the next by at least 1.50 eV."]}, "run_times": {"relaxation_and_ground_state": ["The learned potential PET-MAD, first guess at the structure, which DFT may not use (3 atoms): 14 s on 4 vCPUs (Intel Xeon).", "r²SCAN single point, 3 runs (3 atoms): from 3 s (405 k-points, spin-polarised) to 6 s (1,352 k-points, light settings) on 4 vCPUs (AMD EPYC), summing to 14 s.", "r²SCAN relaxation, 2 runs (3 atoms, 6 steps): 8 s (1,568 k-points) and 13 s (8,640 k-points) on 4 vCPUs (AMD EPYC).", "r²SCAN single point with band energies (3 atoms, 1,764 k-points, bands at 502 k-points): 7 s on 4 vCPUs (AMD EPYC).", "Together these used 3.7 vCPU-minutes."]}}